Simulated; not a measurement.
{"formula": "ZnAl2Te4", "space_group": "I-4", "property": "point defect", "of": {"defect": "Li on Zn's site"}, "method": {"name": "r²SCAN+rVV10 supercell at one k-point, searched from several starting structures in PBEsol, corrected for its size, and set against HSE06's band edges", "program": "VASP 6.6.1, with our DFT code for the band edges and the permittivity, and pydefect 0.10.1 for the correction", "known_error": "Twenty-four acceptors' levels were 0.26 eV from measured ones on average, and mostly too deep; formation energies were 0.5 eV off for Schottky and Frenkel pairs, nearly all in halides, and a like calculation of neutral oxygen vacancies was 0.8 eV off."}, "notes": ["Charges from +1 to −1 were calculated, in a supercell of 56 atoms whose images lie 12.0 Å apart. There, at one mean-value k-point, away from Γ, VASP relaxed eight defect structures with PBEsol, and then, with r²SCAN+rVV10, the best at each charge that the defect held. A relaxation stops, often at its first step in the second functional, once it is predicted to gain under 4 meV more in the first or 8 meV in the second, and that gain is counted. One that runs out of steps may have up to 50 meV left. The size correction (after Kumagai and Oba) uses a static permittivity of 9.6 to 9.8 by axis.", "The remaining notes are on the crystal's structure and ground state.", "The gap in r²SCAN+rVV10 is typically 20 to 30% too narrow, by our tests.", "With spin–orbit coupling a gap in r²SCAN+rVV10 is usually too narrow, so it needn't be nearer the real one than the gap without."], "caution": "Some of these results are doubtful; see the notes after them.", "structure": {"cell": {"a": 6, "c": 11.829}, "sites": [["Zn", "2a", 0, 0, 0], ["Al", "2b", 0, 0, 0.5], ["Al", "2c", 0, 0.5, 0.25], ["Te", "8g", 0.2349, 0.2617, 0.6328]], "relaxed_in": "r²SCAN+rVV10", "starting_structure": "a calculated one from the Materials Project"}, "values": {"host_band_gap_eV": 2.44, "stable_charges": [0, -1], "transition_levels": [{"charges": "0/-1", "above_valence_band_eV": 0.09, "below_conduction_band_eV": 2.35, "kind": "shallow acceptor"}], "formation_energy_with_fermi_level_at_valence_band_top_eV": {"0": 1.03, "-1": 1.12}, "formation_energy_with_fermi_level_in_mid_gap_eV": -0.1, "growth_for_these_energies": {"favours_the_defect": "most", "chemical_potentials_from_elements_at_0_K_eV": {"Li": -1.98, "Zn": -1.21}, "in_equilibrium_with": ["solid Al₂Te₃ from the Materials Project", "solid Al₂Te₅ from the Materials Project", "solid LiAlTe₂ from the Materials Project"]}}, "ground_state": {"method": "r²SCAN+rVV10", "program": "our DFT code", "energy_above_hull_meV_per_atom": 0, "magnetic_order": "none"}, "notes_on_the_results": {"notes": ["Aligned by the mean electrostatic potential, HSE06's valence-band top lies 0.26 eV below r²SCAN+rVV10's, and its conduction-band bottom 0.15 eV above r²SCAN+rVV10's, whose gap is 2.04 eV with the supercell's settings. These values leave out spin–orbit coupling, which narrows the ground state's gap by 0.27 eV. Unless it is said below, a deep level stays put while those edges move, so its depth changes by that edge's shift.", "The level (0/−1) is shallow: no deeper state of its hole was found by a search that began in PBEsol, and a hydrogen-like model with a calculated band mass of 0.61 free-electron masses binds it by roughly 0.089 eV.", "At a charge of −1, it has 4 Te at 2.71 Å, where Zn had 4 Te at 2.65 Å.", "With the Fermi level less than 1.32 eV below the conduction-band bottom its energy is below zero, so it would form until it had pushed the Fermi level back.", "Only the nearest neighbours are listed, so longer bonds may be left out. HSE06 often makes so wide a gap too narrow, by a few tenths of an eV or, in the widest, by over 2 eV, so levels may lie further from one edge or both than is given, and one just inside the true gap may be missed. The edges' error also passes into the formation energies of charged states, and of those with a shallow or localised carrier."]}, "run_times": {"this_property": ["Our DFT code, r²SCAN single point, 2 runs (7 atoms): 8 s (4×4×4 k-mesh) and 13 s (200 k-points) on 4 vCPUs (AMD EPYC).", "Our DFT code, r²SCAN single point with band energies, 3 runs (7 atoms): from 8 s (5×5×5 k-mesh, bands at 4 k-points) to 15 s (4×4×4 k-mesh, bands at 62 k-points) on 4 vCPUs (AMD EPYC), summing to 37 s.", "Our DFT code, HSE06 single point with band energies (7 atoms, 4×4×4 k-mesh, bands at 2 k-points): 48 s on 16 vCPUs (AMD EPYC).", "Our DFT code, r²SCAN DFPT Γ-point phonons, permittivity and Born charges with their ground state (7 atoms, 75 k-points, 7×7×7 k-mesh for the density and further k-points of its own for the field's response): 44 s on 16 vCPUs (AMD EPYC).", "pydefect, finite-size charge corrections, 7 runs: 2 to 3 s each on 4 vCPUs (AMD EPYC), summing to 20 s.", "Its runs, timed or not, include those on the perfect crystal, and any on an element, but not those behind its hull of competing phases."]}}